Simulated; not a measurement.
{"material": "amorphous SiO₂/largely crystalline HfO₂ with an oxide layer of 75% Lu and 25% Ho", "family": "dipole layers between amorphous silica and largely crystalline hafnia", "design": {"dopant": "Ho", "codopant": "Lu", "share": 75}, "added_cations_1e14_per_cm2": {"Ho": 1.81, "Lu": 5.44}, "method": "Learned potentials made this structure. NEP89 quenched the two films, and PET-MAD relaxed them, and then, with every mass set to 25 u, melted the middle of the stack at 5000 K, held it at 3200 K for 4.5 ps, cooled it to 1400 K in 9 ps and then to 100 K, and relaxed it. r²SCAN in our DFT code at 500 eV (PAW, Γ point, dipole correction) then relaxed it for up to 12 steps, towards 0.12 eV/Å. Atoms tagged 0 stayed where the potentials put them, and those tagged 2 moved as one body. The undoped stacks' and crystalline oxides' values were calculated beforehand in our DFT code, with the same PAW files. A threshold shift is the vacuum step of a blank, which is the same stack with a layer of HfO₂, less this stack's. The learned potential is poor for open 4f shells, so it melted Y in place of Ho, and only the DFT relaxation tells the two apart. There Ho is trivalent, with its 4f electrons held in the core, so their levels are left out of the gap.", "check_against_measurements": "This method missed its check: for six elements, differences between mean shifts were 0.32 V off, where 0.25 was allowed and predicting no change gives 0.44. That supports a large change's direction, and not its size. The other quantities are unchecked. No measured shift was compared for Ho. No measured shift was compared for Lu.", "limits": "There is no silicon channel, gate metal or fixed charge, and the layer was put at the interface by hand. The potentials have no explicit long-range electrostatics. PET-MAD's energies favour large dipoles more than r²SCAN's do, so it probably exaggerates differences between layers. The slab's free faces can set its gap. The melt's height is fixed by an assumed volume for each oxide, which the added thickness mostly repeats.", "note": "This is one small glass. Its step scatters from glass to glass by 0.6 to 1.2 V, depending on the layer, so only the mean of many is a prediction. A state's shares are as our DFT code divides it among the atoms, and another division would give other shares.", "caution": "Some of these results are doubtful; see the notes after them.", "zero_of_the_shifts": "The blank only adds HfO₂ to HfO₂, which should shift nothing, yet its vacuum step lies 0.26 ± 0.05 V from that of the stack with no layer, for an unknown cause. So the zero of these shifts is unsure by about that much, and those from the blank were mostly more negative than the measured ones. This layer's mean shift is negative from the blank and positive from the stack with no layer, so the calculation doesn't show which way it moves a threshold.", "threshold_shift_of_all_cells_V": {"mean": -0.136, "standard_error": 0.077, "cells": 128, "mean_from_the_stack_with_no_layer": 0.129}, "r2SCAN": {"vacuum_step_hafnia_less_silica_eV": -1.171, "slab_gap_eV": 3.961, "highest_filled_state_shares": {"O": 0.95, "Si": 0.0, "Hf": 0.03, "Lu": 0.02, "Ho": 0.0}, "lowest_empty_state_shares": {"O": 0.4, "Si": 0.0, "Hf": 0.58, "Lu": 0.02, "Ho": 0.0}, "threshold_shift_V": 0.375, "largest_force_left_eV_per_angstrom": 0.047, "dopants": {"Ho": {"effective_coordination_number": 5.69, "oxygen_bond_angstrom": 2.249, "share_of_its_oxygens_on_Si": 0.58, "share_of_its_oxygens_on_Hf": 0.58}, "Lu": {"effective_coordination_number": 5.23, "oxygen_bond_angstrom": 2.188, "share_of_its_oxygens_on_Si": 0.46, "share_of_its_oxygens_on_Hf": 0.57}}, "Si_O_Si_bridges": 40, "oxygens_on_one_Si": 16, "O_O_bonds": 0}, "structure_from_the_learned_potentials": {"cell_angstrom": [10.5, 10.5, 29.0], "elements": "O Si O O Si O O O Si O O O Si Si O O Si O O Si Si Si O O O O O O O Si Si O O Si O Si Si O Si O O O O O O O Si O O Si O Si O Si O Si O O O Si O O O Si O O Si Si O O O O O O Hf O O Hf O Hf O Hf O O Hf O O O O O O Hf O O Hf Hf O O Hf O Hf O O O O O O Hf Hf Hf O Hf O Hf Hf O Hf O O O O Hf O O O Hf Hf O O Hf O O O Hf O O Hf O O O Hf O O O O O O Lu Lu O Lu Lu O O Lu O Ho O O Ho O O O Lu", "tags": "11101001111001111000000001101101110011010000100011111010011010010000101122212222121121212211212111112211211111222112112211221221122212111222122111111111111111111111", "positions_angstrom": [[3.917, 4.493, 15.056], [0.606, 8.995, 14.461], [5.917, 6.076, 9.247], [5.727, 4.44, 7.397], [5.084, 8.014, 11.784], [9.86, 3.636, 5.997], [4.069, 10.345, 7.736], [7.486, 7.944, 10.319], [0.86, 3.394, 11.121], [6.782, 3.656, 9.604], [7.97, 5.367, 11.133], [3.89, 1.062, 5.394], [5.192, 7.603, 6.182], [10.349, 4.379, 13.894], [0.933, 4.655, 10.078], [3.086, 6.027, 9.395], [1.45, 6.09, 9.474], [2.062, 2.992, 5.746], [9.553, 6.292, 6.155], [6.739, 4.906, 8.555], [4.602, 10.347, 6.191], [10.162, 10.208, 6.623], [0.714, 2.523, 7.934], [4.682, 3.587, 5.309], [3.867, 2.398, 7.652], [5.106, 2.142, 14.791], [2.702, 2.446, 16.253], [0.279, 1.008, 5.826], [8.675, 1.949, 9.009], [8.568, 8.714, 9.416], [3.622, 2.554, 6.032], [0.894, 7.233, 10.541], [2.316, 3.031, 11.702], [7.799, 6.874, 11.476], [6.201, 0.14, 6.358], [4.479, 6.776, 9.025], [5.324, 3.743, 14.625], [0.376, 1.991, 10.408], [4.22, 1.172, 8.678], [3.28, 1.2, 9.979], [7.399, 4.626, 5.421], [4.439, 8.884, 5.484], [8.222, 4.952, 7.868], [5.248, 6.187, 5.387], [5.831, 1.299, 9.096], [1.017, 6.368, 7.863], [5.783, 4.693, 5.805], [9.318, 7.638, 8.491], [8.764, 4.899, 14.085], [10.421, 8.168, 11.507], [5.307, 9.547, 12.326], [3.31, 1.731, 11.551], [0.669, 8.854, 12.765], [8.778, 4.847, 6.322], [4.775, 2.119, 11.995], [7.301, 9.563, 6.861], [8.658, 9.953, 6.082], [5.936, 4.428, 13.278], [3.736, 7.63, 12.642], [10.303, 7.266, 7.247], [7.372, 1.748, 11.273], [10.142, 0.188, 8.177], [4.367, 7.405, 7.552], [7.165, 2.071, 9.684], [7.586, 9.566, 8.464], [0.325, 8.695, 6.593], [10.347, 1.604, 8.945], [0.586, 2.57, 6.318], [10.259, 3.688, 12.326], [6.732, 8.081, 6.459], [9.697, 9.254, 10.482], [4.679, 7.905, 10.225], [8.785, 9.432, 21.676], [5.286, 6.709, 21.875], [1.786, 8.183, 23.261], [6.761, 8.294, 19.788], [3.528, 1.787, 23.685], [0.032, 0.346, 22.155], [5.279, 4.179, 21.679], [0.032, 5.595, 22.162], [6.41, 7.149, 12.401], [5.288, 8.182, 23.266], [3.385, 6.123, 20.064], [6.377, 4.39, 15.73], [7.034, 0.345, 22.162], [10.288, 10.481, 19.998], [7.032, 1.784, 23.69], [4.968, 4.941, 18.3], [0.036, 9.478, 23.628], [1.784, 6.708, 21.873], [1.318, 1.445, 18.575], [8.863, 4.784, 19.275], [1.782, 1.459, 21.869], [8.867, 9.381, 17.902], [8.78, 2.931, 23.266], [1.805, 6.292, 18.897], [7.654, 2.244, 13.98], [3.65, 10.408, 19.963], [8.947, 1.441, 19.066], [4.698, 10.063, 14.988], [1.78, 2.93, 23.262], [7.039, 9.478, 23.638], [2.806, 10.345, 17.232], [4.766, 8.19, 18.165], [3.535, 7.039, 23.685], [10.207, 7.924, 15.216], [10.034, 2.999, 19.677], [3.492, 4.156, 17.067], [3.471, 9.485, 13.478], [4.217, 1.102, 16.465], [0.032, 1.784, 23.686], [3.534, 5.595, 22.16], [8.785, 6.709, 21.874], [5.45, 8.589, 16.34], [1.679, 2.982, 19.828], [8.782, 1.462, 21.873], [8.737, 8.732, 19.692], [7.488, 2.946, 19.067], [3.538, 9.481, 23.637], [0.037, 7.036, 23.689], [9.273, 1.721, 17.164], [5.534, 9.844, 19.338], [5.291, 9.429, 21.68], [5.284, 1.458, 21.876], [6.945, 5.292, 20.05], [8.787, 8.182, 23.263], [7.033, 5.594, 22.163], [8.922, 5.007, 17.308], [4.86, 7.193, 15.072], [3.533, 0.345, 22.159], [7.023, 4.227, 23.64], [1.79, 9.43, 21.676], [2.776, 0.514, 12.504], [5.28, 2.933, 23.265], [7.222, 0.35, 19.962], [3.651, 2.846, 20.024], [5.523, 3.448, 19.471], [8.774, 4.181, 21.682], [7.037, 7.035, 23.691], [1.78, 4.18, 21.679], [1.891, 10.059, 19.008], [0.025, 4.227, 23.636], [3.529, 4.23, 23.637], [2.598, 6.074, 16.938], [10.463, 3.212, 15.035], [9.171, 7.374, 12.208], [2.2, 8.562, 14.734], [0.758, 1.555, 16.258], [7.814, 3.637, 12.323], [5.727, 10.446, 17.417], [6.175, 1.053, 13.03], [9.104, 7.443, 16.913], [7.193, 7.679, 16.064], [1.895, 4.206, 18.332], [6.716, 6.174, 14.519], [8.994, 6.924, 19.025], [2.748, 6.386, 14.705], [4.872, 2.543, 17.705], [1.25, 8.179, 18.717], [8.333, 3.274, 15.871], [0.266, 5.478, 20.004], [0.491, 0.018, 14.906], [1.026, 5.429, 13.891], [5.369, 6.657, 19.496]]}, "structure_after_r2SCAN": {"cell_angstrom": [10.5, 10.5, 29.0], "elements": "O Si O O Si O O O Si O O O Si Si O O Si O O Si Si Si O O O O O O O Si Si O O Si O Si Si O Si O O O O O O O Si O O Si O Si O Si O Si O O O Si O O O Si O O Si Si O O O O O O Hf O O Hf O Hf O Hf O O Hf O O O O O O Hf O O Hf Hf O O Hf O Hf O O O O O O Hf Hf Hf O Hf O Hf Hf O Hf O O O O Hf O O O Hf Hf O O Hf O O O Hf O O Hf O O O Hf O O O O O O Lu Lu O Lu Lu O O Lu O Ho O O Ho O O O Lu", "tags": "11101001111001111000000001101101110011010000100011111010011010010000101122212222121121212211212111112211211111222112112211221221122212111222122111111111111111111111", "positions_angstrom": [[3.97, 4.489, 14.789], [0.708, 9.019, 14.325], [5.914, 6.068, 9.252], [5.727, 4.44, 7.397], [5.147, 7.982, 11.703], [9.86, 3.636, 5.997], [4.069, 10.345, 7.736], [7.505, 7.991, 10.305], [0.903, 3.389, 11.067], [6.793, 3.644, 9.606], [8.076, 5.401, 10.984], [3.89, 1.062, 5.394], [5.192, 7.603, 6.182], [10.387, 4.447, 13.774], [0.957, 4.632, 10.014], [3.102, 6.008, 9.391], [1.469, 6.075, 9.445], [2.062, 2.992, 5.746], [9.553, 6.292, 6.155], [6.739, 4.906, 8.555], [4.602, 10.347, 6.191], [10.162, 10.208, 6.623], [0.714, 2.523, 7.934], [4.682, 3.587, 5.309], [3.867, 2.398, 7.652], [5.169, 2.135, 14.589], [2.807, 2.436, 16.018], [0.279, 1.008, 5.826], [8.684, 1.971, 8.946], [8.593, 8.739, 9.399], [3.622, 2.554, 6.032], [0.92, 7.221, 10.493], [2.361, 3.047, 11.653], [7.867, 6.882, 11.403], [6.201, 0.14, 6.358], [4.479, 6.776, 9.025], [5.381, 3.732, 14.393], [0.385, 1.977, 10.401], [4.22, 1.172, 8.678], [3.259, 1.188, 9.953], [7.399, 4.626, 5.421], [4.439, 8.884, 5.484], [8.222, 4.952, 7.868], [5.248, 6.187, 5.387], [5.834, 1.298, 9.051], [1.017, 6.368, 7.863], [5.783, 4.693, 5.805], [9.318, 7.638, 8.491], [8.799, 4.939, 13.953], [10.467, 8.175, 11.44], [5.373, 9.514, 12.212], [3.346, 1.742, 11.509], [0.774, 8.878, 12.643], [8.778, 4.847, 6.322], [4.838, 2.09, 11.882], [7.301, 9.563, 6.861], [8.658, 9.953, 6.082], [6.014, 4.417, 13.064], [3.791, 7.59, 12.54], [10.303, 7.266, 7.247], [7.425, 1.687, 11.187], [10.142, 0.188, 8.177], [4.367, 7.405, 7.552], [7.173, 2.052, 9.625], [7.586, 9.566, 8.464], [0.325, 8.695, 6.593], [10.347, 1.604, 8.945], [0.586, 2.57, 6.318], [10.29, 3.705, 12.241], [6.732, 8.081, 6.459], [9.736, 9.278, 10.443], [4.697, 7.94, 10.158], [8.871, 9.435, 21.397], [5.372, 6.712, 21.596], [1.872, 8.187, 22.982], [6.864, 8.287, 19.536], [3.614, 1.791, 23.406], [0.118, 0.35, 21.876], [5.365, 4.183, 21.4], [0.118, 5.599, 21.883], [6.457, 7.098, 12.311], [5.374, 8.186, 22.987], [3.455, 6.129, 19.783], [6.406, 4.354, 15.534], [7.12, 0.348, 21.883], [10.369, 10.482, 19.721], [7.118, 1.788, 23.411], [5.06, 4.948, 18.038], [0.122, 9.482, 23.349], [1.87, 6.712, 21.594], [1.426, 1.459, 18.324], [8.954, 4.768, 19.02], [1.868, 1.462, 21.59], [8.927, 9.362, 17.654], [8.866, 2.935, 22.987], [1.894, 6.3, 18.599], [7.731, 2.262, 13.835], [3.728, 10.42, 19.709], [8.992, 1.42, 18.805], [4.816, 10.067, 14.779], [1.866, 2.934, 22.984], [7.125, 9.482, 23.36], [2.902, 10.321, 16.995], [4.84, 8.19, 17.937], [3.621, 7.042, 23.406], [10.282, 7.946, 15.025], [10.1, 2.975, 19.396], [3.589, 4.154, 16.811], [3.533, 9.479, 13.342], [4.304, 1.095, 16.255], [0.118, 1.787, 23.407], [3.62, 5.599, 21.881], [8.871, 6.713, 21.595], [5.552, 8.595, 16.131], [1.738, 3.033, 19.546], [8.868, 1.465, 21.594], [8.841, 8.713, 19.439], [7.572, 2.947, 18.758], [3.624, 9.484, 23.358], [0.123, 7.04, 23.41], [9.329, 1.702, 16.913], [5.611, 9.829, 19.104], [5.377, 9.433, 21.401], [5.37, 1.461, 21.597], [7.039, 5.286, 19.778], [8.873, 8.186, 22.984], [7.119, 5.598, 21.884], [8.988, 5.02, 17.058], [4.937, 7.183, 14.913], [3.619, 0.348, 21.88], [7.109, 4.23, 23.361], [1.876, 9.433, 21.397], [2.805, 0.539, 12.466], [5.366, 2.936, 22.986], [7.28, 0.37, 19.706], [3.714, 2.888, 19.728], [5.61, 3.452, 19.202], [8.86, 4.185, 21.403], [7.123, 7.038, 23.412], [1.866, 4.183, 21.4], [1.973, 10.066, 18.753], [0.111, 4.23, 23.357], [3.615, 4.233, 23.358], [2.71, 6.089, 16.674], [10.509, 3.282, 14.907], [9.213, 7.407, 12.163], [2.291, 8.563, 14.613], [0.835, 1.613, 16.063], [7.88, 3.63, 12.15], [5.825, 10.442, 17.197], [6.251, 1.012, 12.942], [9.192, 7.407, 16.692], [7.285, 7.676, 15.857], [1.955, 4.215, 18.01], [6.795, 6.145, 14.379], [9.115, 6.901, 18.812], [2.845, 6.394, 14.486], [4.974, 2.537, 17.463], [1.308, 8.183, 18.452], [8.378, 3.269, 15.696], [0.389, 5.425, 19.724], [0.581, 0.041, 14.749], [1.067, 5.491, 13.734], [5.455, 6.65, 19.24]]}, "notes_on_the_results": {"known_limit": "Where our DFT code holds a lanthanide's 4f shell in the core, it uses pslibrary's PAW files with an added f projector. That projector was set by agreement with VASP, so a repeat in VASP isn't wholly independent. "}, "run_times": ["melt and quench of 2 cells with the learned potential PET-MAD, 64 runs (164 atoms): 2,231 to 6,120 s each on 4 vCPUs (AMD EPYC, Intel Xeon).", "r²SCAN relaxation in our DFT code, 128 runs (164 atoms): 119 to 1,340 s each on 16 vCPUs (AMD EPYC, Intel Xeon).", "HSE06 single point in our DFT code, 4 runs (164 atoms): 562 to 1,025 s each on 16 vCPUs (AMD EPYC, Intel Xeon)."]}